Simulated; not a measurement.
{"formula": "SrIn2Sn3", "space_group": "C2/c", "property": "electric field gradients and quadrupole couplings", "method": {"name": "r²SCAN", "program": "dft", "known_error": "In our tests on 74 crystals, 83 quadrupole couplings of various elements lay typically 10% from the measured ones, and within 25% four times in five, though small ones can be far off."}, "notes": ["The gradients are for atoms at rest. Vzz is the tensor's principal value of largest size. A coupling is the size of eQVzz/h, for the isotope's tabulated quadrupole moment Q (Stone, IAEA, INDC(NDS)-0833, 2021). A site's number counts its element's sites in the structure's order.", "Spin–orbit coupling is left out, which can move the gradients at and beside In and Sn. In our tests it moved some heavy elements' by next to nothing, and Bi's in Bi₂Se₃ by over half.", "The remaining notes are on the crystal's structure and ground state.", "r²SCAN puts grey tin, the reference for Sn, about 0.1 eV per atom too far below white tin, the metal (against the real difference in Mehl et al., arXiv:2010.07168). So a metal's formation energy can be about 0.1 eV too high for each Sn atom, as our fit to measured intermetallics also finds, with a wide scatter. That changes its energy above the hull only where elemental Sn is a competing phase."], "caution": "Some of these results are doubtful; see the notes after them.", "values": {"sites": {"Sr": {"Vzz_1e21_V_per_m2": -1.47, "asymmetry": 0.04, "isotope": "87Sr", "quadrupole_coupling_size_MHz": 10.8, "highest_NQR_line_MHz": 1.81}, "In": {"Vzz_1e21_V_per_m2": 9.19, "asymmetry": 0.33, "Vzz_axis": "at 88° to its shortest bond (to In)", "isotope": "115In", "quadrupole_coupling_size_MHz": 172, "highest_NQR_line_MHz": 28.3}, "Sn1": {"Vzz_1e21_V_per_m2": -8.36, "asymmetry": 0.06}, "Sn2": {"Vzz_1e21_V_per_m2": -10.5, "asymmetry": 0.47}}}, "structure": {"cell": {"a": 7.147, "b": 10.571, "c": 9.044, "beta": 89.74}, "sites": [["Sr", "4e", 0, 0.1358, 0.25], ["In", "8f", 0.1526, 0.1594, 0.8877], ["Sn", "4e", 0, 0.5729, 0.25], ["Sn", "8f", 0.2192, 0.3943, 0.4418]], "relaxed_in": "r²SCAN", "starting_structure": "a calculated one from the Alexandria database"}, "ground_state": {"method": "r²SCAN", "program": "dft", "energy_above_hull_meV_per_atom": 101, "magnetic_order": "none"}, "notes_on_the_results": {"notes": ["By Löwdin's projections, In's p orbital along the axis of Vzz holds 0.50 electrons, and the two across it 0.65 each on average. These counts move charge from anions to cations, so they compare only between sites with like neighbours, and to about 0.03 electron. In our tests an imbalance of under 0.2 electron followed the gradient poorly.", "At Sr, Sn1 and Sn2, a coarser mesh of k-points may change the gradient by up to a quarter, or by 0.04 × 10²¹ V/m² where it is small.", "The remaining notes are on the crystal's structure and ground state.", "The crystal's relaxation moved far from the starting structure."]}, "run_times": {"this_property": ["r²SCAN single point with electric field gradients, 2 runs (12 atoms): 17 s (288 k-points) and 26 s (540 k-points) on 16 vCPUs (AMD EPYC).", "r²SCAN single point (12 atoms, 288 k-points): 24 s on 16 vCPUs (AMD EPYC).", "Together these used 18 vCPU-minutes."]}}